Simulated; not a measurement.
{"formula": "CoSb2F12", "space_group": "P-1", "property": "magnetic ordering temperature, exchange couplings and magnons", "method": {"name": "r²SCAN+U+rVV10 (U = 2.3 eV on Co) fit to collinear orders' energies, with a classical Monte Carlo", "program": "The DFT code and UppASD 6.0.2", "known_error": "On oxides and fluorides with a U it was mostly too low, and came within a quarter of the measured ordering temperature for 7 of 9 in our first test but only 1 of 11 in a second, where it gave 0.1 to 2 times the measured one, and it was far too high for a ferromagnetic iodide."}, "notes": ["The couplings are from the energies of collinear orders, with the relaxed crystal held. 14 runs were made, in cells of up to 30 atoms. The k-meshes have 24 to 36 points.", "The magnons are from linear spin-wave theory without anisotropy.", "The Curie–Weiss temperature is much rougher than an ordering temperature, and can have the wrong sign where couplings compete.", "A coupling's neighbours are the number of such pairs that an atom of its first site has, on average.", "With the same couplings, quantum spins S would have mean-field and Curie–Weiss temperatures (S + 1)/S times as large as these classical ones.", "With a U the couplings and magnons may still be too strong. Classical spins order too low, which can hide that in the temperature.", "The values leave out spin–orbit coupling.", "The remaining notes are on the crystal's structure and ground state.", "In our tests on five chlorides and bromides, the gap in r²SCAN with a U was up to 1.5 eV too narrow. We have tested no fluoride, whose gap may be several eV too narrow.", "r²SCAN+U+rVV10 can choose the wrong magnetic order, or give one to a crystal that really has none."], "caution": "Some of these results are doubtful; see the notes after them.", "structure": {"cell": {"a": 4.948, "b": 5.365, "c": 8.515, "alpha": 74.48, "beta": 89.87, "gamma": 62.85}, "sites": [["Co", "1a", 0, 0, 0], ["Sb", "2i", 0.2616, 0.5109, 0.7323], ["F", "2i", 0.0354, 0.2583, 0.4499], ["F", "2i", -0.0016, 0.7318, 0.8698], ["F", "2i", 0.0683, 0.2626, 0.7987], ["F", "2i", 0.463, 0.7441, 0.061], ["F", "2i", 0.453, 0.7439, 0.7138], ["F", "2i", 0.4606, 0.7458, 0.3699]], "relaxed_in": "r²SCAN+U+rVV10 (U = 2.3 eV on Co)", "starting_structure": "a guess, made by putting other elements into another crystal's structure, and relaxing or resizing it with learned potentials"}, "values": {"neel_temperature_K": 1.2, "mean_field_temperature_K": 2.7, "curie_weiss_temperature_K": -3.6, "model_keeps_the_order": true, "magnon_bandwidth_meV": 0.54, "fastest_magnon_speed_km_per_s": 0.39, "slowest_magnon_speed_km_per_s": 0.03, "mean_spins_with_what_they_induce_μB": {"Co": 3.0}, "chief_couplings": [{"pair": "Co–Co", "distance_Å": 4.95, "neighbours": 2, "spins": "parallel", "J_meV": -0.06}, {"pair": "Co–Co", "distance_Å": 5.37, "neighbours": 2, "spins": "opposed", "J_meV": -0.21}, {"pair": "Co–Co", "distance_Å": 5.39, "neighbours": 2, "spins": "opposed", "J_meV": -0.2}, {"pair": "Co–Co", "distance_Å": 8.52, "neighbours": 2, "spins": "opposed", "J_meV": 0.0}]}, "ground_state": {"method": "r²SCAN+U+rVV10", "program": "dft", "energy_above_hull_meV_per_atom": 0, "magnetic_order": "antiferromagnetic"}, "notes_on_the_results": {"notes": ["They are fitted to E = −Σ J e·e over pairs of unit vectors, so a positive J favours parallel spins. There are 6 couplings, out to 8.8 Å, which take in those of longer bonds. Of the couplings, 2 are too small to tell from none, and taken as none. The fit misses the energies by 0.00 meV per spin, where those energies span 0.81 meV per spin.", "All of one atom's couplings add up to: Co +0.70 meV. In such a sum each counts as positive where it favours this order. In the model, parallel spins lie 0.81 meV per spin above this order, with the structure held.", "In the model this order is stable against every small turn, so no spiral, canting or other order lies lower.", "In one direction its order has next to no stiffness, since its layers or chains are hardly coupled or since couplings cancel, and a lone layer or chain of such spins never quite orders. So the Monte Carlo's figure is only an estimate: the temperature at which the order spreads across the finite sample that was simulated, or across one of its layers. Whether and where the real crystal orders would depend on its anisotropy and on quantum fluctuations, which are left out."]}, "run_times": {"this_property": ["r²SCAN+U+rVV10 single point, 14 runs (30 atoms, spin-polarised): from 10 s to 25 s (both of those: 24 k-points) on 16 vCPUs, summing to 3.8 min.", "UppASD, classical Heisenberg Monte Carlo temperature scan with the model's ground state and spin waves (2 spins and 8 couplings per cell, supercells of some thousands of spins): 33 s on 16 vCPUs (AMD EPYC).", "Together these used 69 vCPU-minutes."]}}